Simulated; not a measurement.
{"formula": "Ba4Sr2Y3Sb3O18", "space_group": "P1", "property": "spin–orbit splittings at the band edges", "method": {"name": "r²SCAN with spin–orbit coupling", "program": "dft", "known_error": "In our tests on 11 semiconductors with no atom heavier than tellurium, r²SCAN's split-off energies were typically 5% under the measured ones (in Carrier and Wei, arXiv:cond-mat/0403409), while its gaps are usually too narrow, and its spin splittings have had only one test against measurement (Sakano et al., arXiv:1205.3005)."}, "notes": ["The bands, and so the gap, were made self-consistent with spin–orbit coupling, with no atom moved.", "Coordinates of k are in the reciprocal axes of the conventional cell.", "The remaining notes are on the crystal's structure and ground state.", "The gap in r²SCAN is typically 20 to 30% too narrow, by our tests."], "structure": {"cell": {"a": 5.931, "b": 5.92, "c": 13.259, "alpha": 102.81, "beta": 103.1, "gamma": 90.27}, "sites": [["Ba", "1a", 0, 0, 0], ["Ba", "1a", 0.168, 0.1702, 0.3337], ["Ba", "1a", 0.3379, 0.3349, 0.6692], ["Ba", "1a", 0.6695, 0.6676, 0.3343], ["Sr", "1a", 0.5076, 0.4965, 0.0002], ["Sr", "1a", 0.8459, 0.8268, 0.6638], ["Y", "1a", 0.2554, 0.7532, 0.5022], ["Y", "1a", 0.5846, 0.0825, 0.1659], ["Y", "1a", 0.92, 0.4161, 0.8342], ["Sb", "1a", 0.0844, 0.5824, 0.1657], ["Sb", "1a", 0.4211, 0.9173, 0.8343], ["Sb", "1a", 0.7546, 0.2537, 0.5027], ["O", "1a", 0.1871, 0.6871, 0.3241], ["O", "1a", 0.1668, 0.7151, 0.8498], ["O", "1a", 0.218, 0.1863, 0.8364], ["O", "1a", 0.3048, 0.3303, 0.1672], ["O", "1a", 0.3048, 0.8151, 0.6775], ["O", "1a", 0.3322, 0.786, 0.1463], ["O", "1a", 0.525, 0.0339, 0.9911], ["O", "1a", 0.5179, 0.035, 0.519], ["O", "1a", 0.5334, 0.5052, 0.502], ["O", "1a", 0.6264, 0.6522, 0.8411], ["O", "1a", 0.6533, 0.1503, 0.3444], ["O", "1a", 0.6793, 0.1037, 0.8111], ["O", "1a", 0.8401, 0.371, 0.182], ["O", "1a", 0.8539, 0.3698, 0.6595], ["O", "1a", 0.8649, 0.8352, 0.1657], ["O", "1a", 0.9774, 0.0041, 0.5074], ["O", "1a", 0.9956, 0.4684, 0.4863], ["O", "1a", 0.9701, 0.479, 0.0091]], "relaxed_in": "r²SCAN", "starting_structure": "a calculated one from the Materials Project"}, "values": {"r²SCAN_gap_without_the_coupling_eV": 4.73, "r²SCAN_gap_with_the_coupling_eV": 4.74, "valence_top_at": "near k = (0.33, 0.33, −0.33)", "conduction_bottom_at": "Γ", "valence_spin_splitting_meV": 0, "conduction_spin_splitting_meV": 0, "conduction_spin_splitting_coefficient_α_eV_Å": "under 0.05"}, "ground_state": {"method": "r²SCAN", "program": "dft", "energy_above_hull_meV_per_atom": 12, "magnetic_order": "none"}, "notes_on_the_results": {"notes": ["Without the coupling, the valence edge at the zone-boundary point k = (0.5, 0.5, −0.5) has three levels within 143 meV. With it, the second pair of levels there lies 111 meV lower than the first, and the third 143 meV lower. The closest fit to one threefold level has a split-off energy of 6.6 meV. That doesn't count as a value, since unrelated levels can fit so small an energy by chance.", "Without the coupling, the conduction edge isn't a threefold level that lies clear of the other bands, so it gets no split-off energy.", "Spins at the valence edge: the band's two branches lie within 1 meV of each other. The edge is a valley away from the k-points at which time reversal makes them meet, so it has no linear coefficient.", "Spins at the conduction edge: the band's two branches lie within 1 meV of each other. Near Γ they have no splitting that is linear in k, or one with a coefficient under 0.05 eV Å."]}, "run_times": {"this_property": ["r²SCAN+SOC single point with band energies (30 atoms, 32 k-points, with a search for the band edges over many further k-points): 2.8 min on 16 vCPUs (AMD EPYC)."]}}